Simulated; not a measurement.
{"material": "amorphous SiO₂/largely crystalline HfO₂ with an oxide layer of Hg, at 3.6×10¹⁴ cations/cm²", "family": "thinner and thicker dipole layers between amorphous silica and largely crystalline hafnia", "design": {"dopant": "Hg", "codopant": null, "share": 50, "cations": 4}, "added_cations_1e14_per_cm2": {"Hg": 3.63}, "method": "Learned potentials made this structure. NEP89 quenched the two films, and PET-MAD relaxed them, and then, with every mass set to 25 u, melted the middle of the stack at 5000 K, held it at 3200 K for 4.5 ps, cooled it to 1400 K in 9 ps and then to 100 K, and relaxed it. r²SCAN at 500 eV (PAW, Γ point, dipole correction) then relaxed it for up to 12 steps, towards 0.12 eV/Å. Atoms tagged 0 stayed where the potentials put them, and those tagged 2 moved as one body. The undoped stacks' and crystalline oxides' values were calculated beforehand in the DFT code, with the same PAW files. A threshold shift is the vacuum step of a blank, which is the same stack with a layer of HfO₂, less this stack's. The blank's layer has as many cations as this one. What HSE06 adds to the blank is taken from a blank with eight. No cell was tested for whether bonds still join the silica to the hafnia.", "check_against_measurements": "At this dose the method failed its check. With La, Al and Y, mean shifts from the blank were 0.165 V off, where predicting no shift gives 0.166, though the three came out in the measured order. From the stack with no layer, which wasn't the check's zero, they were 0.05 V off. The measured values were interpolated or scaled from other doses, and the other elements and quantities are unchecked at this one. No measured shift was compared for Hg.", "limits": "There is no silicon channel, gate metal or fixed charge, and the layer was put at the interface by hand. The potentials have no explicit long-range electrostatics. PET-MAD's energies favour large dipoles more than r²SCAN's do, so it probably exaggerates differences between layers. The slab's free faces can set its gap. The melt's height is fixed by an assumed volume for each oxide, which the added thickness mostly repeats.", "note": "This is one small glass. Its step scatters from glass to glass by 0.6 to 1.2 V, depending on the layer, so only the mean of many is a prediction. A state's shares are as the DFT code divides it among the atoms, and another division would give other shares.", "zero_of_the_shifts": "The blank only adds HfO₂ to HfO₂, which should shift nothing, yet its vacuum step lies 0.21 ± 0.05 V from that of the stack with no layer, for an unknown cause. So the zero of these shifts is unsure by about that much, and those from the blank were mostly more negative than the measured ones.", "threshold_shift_of_all_cells_V": {"mean": -0.625, "standard_error": 0.087, "cells": 96, "mean_from_the_stack_with_no_layer": -0.365}, "r2SCAN": {"vacuum_step_hafnia_less_silica_eV": 0.32, "slab_gap_eV": 0.872, "highest_filled_state_shares": {"Si": 0.0, "O": 0.93, "Hf": 0.05, "Hg": 0.02}, "lowest_empty_state_shares": {"Si": 0.03, "O": 0.49, "Hf": 0.01, "Hg": 0.48}, "threshold_shift_V": -2.063, "largest_force_left_eV_per_angstrom": 0.577, "dopants": {"Hg": {"effective_coordination_number": 2.51, "oxygen_bond_angstrom": 2.111, "share_of_its_oxygens_on_Si": 0.5, "share_of_its_oxygens_on_Hf": 0.62}}, "Si_O_Si_bridges": 44, "oxygens_on_one_Si": 8, "O_O_bonds": 0}, "structure_from_the_learned_potentials": {"cell_angstrom": [10.5, 10.5, 28.0], "elements": "Si O O O O O O Si O Si O O Si O Si Si O O O O O O O Si O Si Si Si O Si O O Si O Si O O O Si Si O O O O O O Si Si O O O O O O Si Si O O O O O Si Si O O O O Si O Si O Si O Hf Hf O Hf Hf Hf O O Hf Hf O O Hf Hf O Hf O O O O O O O Hf O Hf Hf O O O Hf O O O O O O Hf O O Hf O O O Hf O O O Hf O O O Hf O Hf O O O O O O O Hf Hf O Hf Hf O O O O Hg O Hg O O Hg O Hg", "tags": "00010101010100010110011010101001110000010110100111100011001011001011111012222121222122121121212221111221221122111111122222211221112121211221211111111111", "positions_angstrom": [[4.192, 7.309, 6.386], [10.113, 2.678, 7.062], [5.676, 0.878, 5.264], [3.917, 5.357, 12.71], [7.445, 2.252, 6.77], [3.593, 7.807, 12.007], [2.158, 2.069, 6.541], [3.475, 8.88, 10.795], [2.629, 6.923, 6.159], [2.805, 0.966, 12.116], [1.363, 6.406, 8.487], [1.979, 6.066, 10.945], [7.486, 5.762, 8.721], [6.693, 7.176, 8.608], [5.198, 10.013, 6.083], [8.064, 0.377, 9.885], [8.448, 8.192, 6.52], [7.584, 5.431, 10.321], [8.083, 7.782, 11.396], [10.499, 6.681, 6.119], [5.989, 3.708, 5.396], [4.383, 2.725, 10.136], [2.438, 8.327, 9.684], [3.377, 1.341, 7.337], [10.151, 8.736, 12.768], [1.363, 6.176, 6.859], [9.85, 9.023, 14.325], [5.959, 2.256, 6.147], [7.429, 2.632, 14.91], [1.162, 3.162, 7.223], [6.44, 9.789, 7.105], [5.735, 4.431, 14.29], [1.35, 7.172, 9.892], [9.0, 10.269, 11.08], [8.837, 1.728, 7.367], [5.156, 6.067, 6.027], [8.263, 9.516, 8.923], [6.666, 4.734, 7.767], [5.213, 7.354, 9.224], [7.685, 6.249, 11.803], [4.788, 8.552, 5.48], [4.435, 1.003, 12.033], [4.581, 6.168, 10.165], [4.737, 2.256, 7.247], [6.612, 0.991, 10.399], [1.644, 3.34, 8.778], [6.424, 5.077, 6.173], [5.46, 1.91, 11.172], [4.467, 9.454, 14.936], [4.893, 1.958, 14.656], [2.267, 0.982, 13.615], [8.926, 6.031, 8.037], [8.643, 1.626, 8.975], [3.774, 10.405, 6.753], [6.074, 2.879, 14.034], [5.187, 5.812, 13.696], [4.245, 7.67, 7.984], [7.83, 5.786, 5.672], [4.97, 8.778, 10.09], [1.404, 4.589, 6.536], [8.796, 5.52, 12.73], [9.428, 8.678, 11.332], [8.938, 6.659, 6.527], [8.978, 0.225, 6.755], [9.231, 0.048, 14.627], [2.813, 1.052, 8.834], [10.452, 7.875, 10.33], [2.744, 2.433, 9.737], [2.102, 2.144, 11.197], [3.524, 6.278, 11.461], [6.282, 6.371, 12.6], [8.029, 9.513, 7.313], [4.241, 9.527, 19.09], [9.572, 1.504, 22.309], [4.324, 9.338, 21.208], [0.825, 7.899, 22.732], [6.073, 1.502, 22.309], [3.527, 0.569, 15.14], [9.572, 6.754, 22.308], [5.07, 6.982, 17.947], [2.574, 8.221, 20.915], [7.822, 9.34, 21.211], [2.573, 6.75, 22.305], [4.205, 1.6, 19.082], [0.82, 5.458, 22.675], [0.823, 4.087, 21.206], [9.621, 5.447, 18.348], [7.818, 5.46, 22.681], [2.558, 0.406, 18.512], [0.937, 9.467, 19.029], [7.824, 2.653, 22.735], [8.462, 8.336, 14.909], [6.073, 2.973, 20.92], [0.653, 8.659, 15.156], [7.824, 7.902, 22.736], [4.322, 7.899, 22.734], [7.822, 4.09, 21.209], [6.102, 1.713, 17.455], [7.991, 9.737, 16.309], [5.867, 0.117, 18.654], [7.764, 9.982, 19.125], [2.573, 2.97, 20.914], [4.321, 2.65, 22.734], [4.316, 8.032, 16.415], [7.818, 0.211, 22.684], [9.561, 0.251, 20.724], [6.067, 4.248, 17.105], [6.141, 9.39, 16.971], [0.825, 2.649, 22.733], [2.568, 0.246, 20.723], [2.402, 5.575, 18.58], [7.982, 6.611, 18.332], [4.295, 4.442, 19.12], [4.448, 2.988, 17.651], [2.874, 4.257, 17.071], [2.625, 6.981, 16.999], [4.81, 6.782, 14.905], [0.824, 9.337, 21.207], [9.572, 8.225, 20.92], [6.068, 0.25, 20.724], [0.82, 0.208, 22.676], [4.323, 4.088, 21.207], [2.57, 5.496, 20.722], [8.623, 1.104, 17.113], [0.31, 3.72, 14.073], [6.073, 6.751, 22.308], [6.067, 5.499, 20.722], [6.309, 5.64, 18.591], [3.141, 1.606, 16.808], [2.63, 9.585, 16.86], [4.323, 0.208, 22.679], [0.824, 1.431, 18.411], [6.074, 8.224, 20.92], [10.288, 6.414, 16.523], [9.561, 5.5, 20.723], [7.712, 2.983, 16.931], [9.777, 0.25, 18.637], [9.573, 2.975, 20.92], [2.573, 1.501, 22.307], [0.936, 8.146, 17.145], [4.323, 5.457, 22.678], [0.739, 6.809, 18.723], [7.876, 4.071, 19.054], [0.873, 4.341, 19.076], [9.447, 5.892, 14.712], [9.572, 9.18, 17.326], [9.77, 3.414, 11.699], [9.34, 4.054, 16.869], [6.232, 2.73, 12.364], [1.536, 3.964, 15.631], [2.57, 10.082, 11.352], [9.986, 1.899, 14.33]]}, "structure_after_r2SCAN": {"cell_angstrom": [10.5, 10.5, 28.0], "elements": "Si O O O O O O Si O Si O O Si O Si Si O O O O O O O Si O Si Si Si O Si O O Si O Si O O O Si Si O O O O O O Si Si O O O O O O Si Si O O O O O Si Si O O O O Si O Si O Si O Hf Hf O Hf Hf Hf O O Hf Hf O O Hf Hf O Hf O O O O O O O Hf O Hf Hf O O O Hf O O O O O O Hf O O Hf O O O Hf O O O Hf O O O Hf O Hf O O O O O O O Hf Hf O Hf Hf O O O O Hg O Hg O O Hg O Hg", "tags": "00010101010100010110011010101001110000010110100111100011001011001011111012222121222122121121212221111221221122111111122222211221112121211221211111111111", "positions_angstrom": [[4.192, 7.309, 6.386], [10.113, 2.678, 7.062], [5.676, 0.878, 5.264], [3.919, 5.328, 12.654], [7.445, 2.252, 6.77], [3.56, 7.82, 11.992], [2.158, 2.069, 6.541], [3.492, 8.91, 10.791], [2.629, 6.923, 6.159], [2.85, 1.014, 12.075], [1.363, 6.406, 8.487], [1.918, 6.118, 10.96], [7.486, 5.762, 8.721], [6.693, 7.176, 8.608], [5.198, 10.013, 6.083], [8.047, 0.371, 9.862], [8.448, 8.192, 6.52], [7.653, 5.36, 10.272], [8.103, 7.73, 11.355], [10.499, 6.681, 6.119], [5.989, 3.708, 5.396], [4.39, 2.764, 10.069], [2.444, 8.346, 9.688], [3.377, 1.341, 7.337], [10.307, 8.616, 12.585], [1.363, 6.176, 6.859], [10.166, 8.892, 14.181], [5.959, 2.256, 6.147], [7.814, 2.72, 14.59], [1.162, 3.162, 7.223], [6.44, 9.789, 7.105], [5.731, 4.252, 14.148], [1.304, 7.257, 9.823], [8.961, 10.264, 11.081], [8.837, 1.728, 7.367], [5.156, 6.067, 6.027], [8.263, 9.516, 8.923], [6.666, 4.734, 7.767], [5.213, 7.354, 9.224], [7.802, 6.165, 11.722], [4.788, 8.552, 5.48], [4.466, 1.066, 11.95], [4.538, 6.164, 10.137], [4.737, 2.256, 7.247], [6.56, 0.933, 10.27], [1.644, 3.34, 8.778], [6.424, 5.077, 6.173], [5.506, 1.93, 11.068], [4.783, 9.346, 14.546], [5.3, 1.763, 14.504], [2.378, 1.025, 13.582], [8.926, 6.031, 8.037], [8.643, 1.626, 8.975], [3.774, 10.405, 6.753], [6.363, 2.788, 13.864], [5.297, 5.669, 13.598], [4.245, 7.67, 7.984], [7.83, 5.786, 5.672], [4.976, 8.766, 10.096], [1.404, 4.589, 6.536], [9.012, 5.499, 12.583], [9.408, 8.674, 11.265], [8.938, 6.659, 6.527], [8.978, 0.225, 6.755], [9.494, -0.097, 14.416], [2.813, 1.052, 8.834], [10.386, 7.913, 10.161], [2.77, 2.445, 9.704], [2.115, 2.201, 11.175], [3.557, 6.307, 11.456], [6.389, 6.162, 12.48], [8.029, 9.513, 7.313], [4.692, 9.434, 18.669], [10.08, 1.358, 21.93], [4.832, 9.192, 20.829], [1.333, 7.753, 22.353], [6.581, 1.356, 21.93], [3.825, 0.42, 14.915], [10.08, 6.608, 21.929], [5.65, 6.944, 17.594], [3.082, 8.075, 20.536], [8.33, 9.194, 20.832], [3.081, 6.604, 21.926], [4.724, 1.558, 18.724], [1.328, 5.312, 22.295], [1.331, 3.941, 20.827], [10.15, 5.359, 18.063], [8.326, 5.314, 22.302], [3.034, 0.397, 18.211], [1.461, 9.425, 18.669], [8.332, 2.507, 22.356], [8.832, 8.191, 14.85], [6.581, 2.827, 20.54], [1.067, 8.556, 14.843], [8.332, 7.756, 22.356], [4.83, 7.753, 22.355], [8.329, 3.944, 20.83], [6.624, 1.664, 17.093], [8.406, 9.694, 16.235], [6.278, 0.105, 18.316], [8.236, 9.943, 18.537], [3.081, 2.824, 20.535], [4.829, 2.504, 22.354], [4.77, 8.094, 16.196], [8.326, 0.065, 22.304], [10.069, 0.105, 20.345], [6.566, 4.212, 16.736], [6.463, 9.403, 16.607], [1.333, 2.503, 22.354], [3.076, 0.1, 20.344], [2.909, 5.501, 18.252], [8.505, 6.496, 18.022], [4.79, 4.361, 18.716], [4.944, 2.929, 17.24], [3.386, 4.272, 16.642], [3.139, 7.02, 16.846], [5.036, 6.7, 14.744], [1.331, 9.191, 20.828], [10.08, 8.079, 20.541], [6.576, 0.104, 20.344], [1.328, 0.062, 22.297], [4.831, 3.942, 20.827], [3.078, 5.35, 20.343], [9.194, 1.122, 16.752], [0.523, 3.61, 13.875], [6.581, 6.605, 21.929], [6.575, 5.353, 20.343], [6.789, 5.576, 18.236], [3.559, 1.602, 16.521], [3.065, 9.613, 16.498], [4.831, 0.062, 22.3], [1.34, 1.432, 18.142], [6.582, 8.078, 20.541], [10.881, 6.329, 16.282], [10.068, 5.354, 20.344], [8.214, 2.968, 16.712], [10.318, 0.252, 18.307], [10.08, 2.829, 20.541], [3.081, 1.355, 21.927], [1.422, 8.113, 16.887], [4.83, 5.311, 22.299], [1.213, 6.753, 18.465], [8.412, 3.893, 18.634], [1.388, 4.25, 18.669], [9.637, 5.883, 14.679], [10.137, 9.17, 17.019], [11.259, 4.791, 12.179], [9.858, 4.039, 16.419], [6.396, 2.711, 12.172], [1.86, 3.908, 15.427], [2.602, 10.132, 11.306], [10.205, 1.758, 14.17]]}, "run_times": ["melt and quench of 2 cells with the learned potential PET-MAD, 64 runs (152 atoms): 1,968 to 5,319 s each on 4 vCPUs (AMD EPYC, Intel Xeon).", "r²SCAN relaxation, 122 runs (152 atoms): 125 to 1,780 s each on 16 vCPUs (AMD EPYC, Intel Xeon).", "HSE06 single point, 4 runs (152 atoms): 335 to 426 s each on 16 vCPUs (AMD EPYC)."]}